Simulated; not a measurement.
{"formula": "Rb5Te2I2", "space_group": "Cmce", "property": "electric field gradients and quadrupole couplings", "method": {"name": "r²SCAN+rVV10", "program": "dft", "known_error": "In our tests on 74 crystals, none a known magnet or with a U, 83 quadrupole couplings lay typically 10% from the measured ones, but small ones can be far off, and in four salts with nearly degenerate d orbitals Fe's Mössbauer splittings were mostly 1.6 to 3 times too large."}, "notes": ["The gradients are for atoms at rest. Vzz is the tensor's principal value of largest size. A coupling is the size of eQVzz/h, for the isotope's tabulated quadrupole moment Q (Stone, IAEA, INDC(NDS)-0833, 2021). A site's number counts its element's sites in the structure's order.", "Spin–orbit coupling is left out, which can move the gradients at and beside Te and I. In our tests it moved some heavy elements' by next to nothing, and Bi's in Bi₂Se₃ by over half.", "The gradients are those of the magnetic state, whose order, uneven filling of the orbitals or slight distortion can give a site a gradient or an asymmetry that the structure's symmetry forbids. Where it makes a site's atoms differ, the largest is given. An NQR line leaves out the hyperfine field of that order, which would split it.", "The remaining notes are on the crystal's structure and ground state.", "Where the moments lie on non-metals, the gap in r²SCAN+rVV10 can be far narrower than a hybrid functional's.", "r²SCAN+rVV10 can choose the wrong magnetic order, or give one to a crystal that really has none."], "caution": "Some of these results are doubtful; see the notes after them.", "values": {"sites": {"Rb1": {"Vzz_1e21_V_per_m2": 3.08, "asymmetry": 0.05, "isotope": "87Rb", "quadrupole_coupling_size_MHz": 9.95, "highest_NQR_line_MHz": 4.97}, "Rb2": {"Vzz_1e21_V_per_m2": 0.54, "asymmetry": 0.96, "isotope": "87Rb", "quadrupole_coupling_size_MHz": 1.75, "highest_NQR_line_MHz": 0.999}, "Te": {"Vzz_1e21_V_per_m2": 40.4, "asymmetry": 0.06}, "I": {"Vzz_1e21_V_per_m2": -0.83, "asymmetry": 0.78, "Vzz_axis": "at 89° to its shortest bond (to Rb)", "isotope": "127I", "quadrupole_coupling_size_MHz": 13.9, "highest_NQR_line_MHz": 3.81}}}, "structure": {"cell": {"a": 18.146, "b": 9.437, "c": 9.458}, "sites": [["Rb", "4a", 0, 0, 0], ["Rb", "16g", 0.1327, 0.1652, 0.3363], ["Te", "8f", 0, 0.1291, 0.6294], ["I", "8d", 0.2041, 0, 0]], "relaxed_in": "r²SCAN+rVV10", "starting_structure": "a calculated one from the Alexandria database"}, "ground_state": {"method": "r²SCAN+rVV10", "program": "dft", "energy_above_hull_meV_per_atom": 31, "magnetic_order": "ferromagnetic", "kind_of_order_is_decided_in_this_method": false}, "notes_on_the_results": {"notes": ["By Löwdin's projections, I's p orbital along the axis of Vzz holds 1.92 electrons, and the two across it 1.91 each on average. These counts move charge from anions to cations, so they compare only between sites with like neighbours, and to about 0.03 electron. In our tests an imbalance of under 0.2 electron followed the gradient poorly.", "Where the asymmetry is near 1, Vzz's sign and axis say little.", "The remaining notes are on the crystal's structure and ground state.", "The magnetic order is undecided, since the lowest states are too close to rank with confidence."]}, "run_times": {"this_property": ["r²SCAN+rVV10 single point with electric field gradients (18 atoms, 48 k-points, spin-polarised): 78 s on 16 vCPUs (Intel Xeon).", "r²SCAN+rVV10 single point (18 atoms, 48 k-points, spin-polarised): 1.7 min on 16 vCPUs (Intel Xeon).", "Together these used 48 vCPU-minutes."]}}